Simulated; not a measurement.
{"formula": "Ac2FeN3", "space_group": "Immm", "property": "band gap", "method": {"name": "HSE06, without phonons or spin–orbit coupling, but for the values that name the coupling", "program": "dft", "known_error": "In our tests on 44 magnetic insulators of 3d metals, HSE06 missed the measured gap, mostly an edge of absorption, by 0.7 eV on average, and was usually too wide."}, "notes": ["Whether the gap is direct is judged in the zone of the magnetic cell, which is twice as large as the crystal's primitive cell and folds its bands.", "HSE06 can open a false gap in a magnetic chalcogenide, pnictide or intermetallic compound of V, Cr, Fe, Co or Ni that is really a metal, or make a real gap far too wide: in one of our tests three times the measured one.", "That is with the moments along c, and is only an estimate, since a magnet's band edges may be other states in the two methods.", "The remaining notes are on the crystal's structure and ground state.", "r²SCAN can choose the wrong magnetic order, or give one to a crystal that really has none."], "values": {"band_gap_eV": 0.66, "gap_type": "indirect", "least_direct_gap_eV": 1.0, "band_gap_with_spin_orbit_eV": 0.68}, "structure": {"cell": {"a": 3.858, "b": 3.91, "c": 13.069}, "sites": [["Fe", "2a", 0, 0, 0], ["Ac", "4i", 0, 0, 0.3546], ["N", "2d", 0.5, 0, 0.5], ["N", "4i", 0, 0, 0.152]], "relaxed_in": "r²SCAN", "starting_structure": "a guess, made by putting other elements into another crystal's structure, and relaxing or resizing it with learned potentials"}, "ground_state": {"method": "r²SCAN", "program": "dft", "energy_above_hull_meV_per_atom": 33, "band_gap_eV": 0.39, "band_gap_with_spin_orbit_eV": 0.41, "magnetic_order": "antiferromagnetic"}, "notes_on_the_results": {"notes": ["The gap with spin–orbit coupling is HSE06's, plus the 0.02 eV that the coupling adds to the gap in r²SCAN on this structure."]}, "run_times": {"this_property": ["HSE06 single point with band energies, 2 runs (12 atoms, 32 k-points, bands at 3 k-points, spin-polarised): 23 to 28 s each on 32 vCPUs (AMD EPYC).", "PBEsol+U single point, 2 runs (12 atoms, 20 k-points, spin-polarised): 16 to 18 s each on 4 vCPUs (Intel Xeon).", "PBEsol+U search for the lowest filling of the orbitals (12 atoms, 20 k-points, spin-polarised, light settings): 20 s on 4 vCPUs (AMD EPYC).", "Together these used 31 vCPU-minutes."]}}